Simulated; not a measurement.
{"formula": "C7H5Cl2N3", "space_group": "P-1", "property": "refractive index and optical absorption", "method": {"name": "r²SCAN+rVV10 by independent particles, moved to HSE06's gap, without excitons, local fields, phonons or spin–orbit coupling", "program": "dft", "known_error": "In our tests on three crystals of molecules or rare-gas atoms the refractive index was 6 to 9% too high, partly because their relaxed cells are denser than the measured ones."}, "notes": ["Local fields, which are strong in a molecule or a molecular ion, would lower the index most along its bonds, and can halve the birefringence.", "The onsets rest on HSE06's gap, which is too narrow in such crystals, and leave out excitons, which lower a real edge and so take back much of that error, or reverse it. In our two tests, that gap lay 0.3 and 0.4 eV above the measured edge of absorption.", "Coordinates of k are in the reciprocal axes of the conventional cell.", "The remaining notes are on the crystal's structure and ground state.", "In a crystal of molecules, the gap in r²SCAN+rVV10 was typically 35 to 45% narrower than by G₀W₀ in our tests."], "values": {"refractive_index_at_long_wavelengths": 1.81, "electronic_permittivity": 3.27, "refractive_index_at_589_nm": 1.85, "refractive_index_at_589_nm_by_polarisation": {"at 27° from a": 1.64, "at 45° from c": 1.92, "another way at 45° from c": 1.98}, "birefringence_at_long_wavelengths": 0.301, "birefringence_at_589_nm": 0.338, "abbe_number": 24, "onset_of_direct_absorption_at_1_per_μm_eV": 4.3, "onset_above_band_gap_eV": 0.26, "onset_of_direct_absorption_at_10_per_μm_eV": 4.42, "direct_absorption_at_589_nm_per_μm": 0, "efficiency_of_an_ideal_solar_cell_0.5_μm_thick_by_direct_absorption_percent": 0.0}, "structure": {"cell": {"a": 3.969, "b": 9.355, "c": 10.831, "alpha": 92.48, "beta": 99.25, "gamma": 96.6}, "sites": [["C", "2i", 0.0186, 0.2692, 0.0183], ["C", "2i", 0.1169, 0.3539, 0.2273], ["C", "2i", 0.1865, 0.3759, 0.1073], ["C", "2i", 0.2164, 0.1878, 0.5701], ["C", "2i", 0.2398, 0.8502, 0.8379], ["C", "2i", 0.3604, 0.0973, 0.6256], ["C", "2i", 0.4609, 0.0131, 0.3101], ["H", "2i", 0.082, 0.2644, 0.5185], ["H", "2i", 0.1845, 0.9809, 0.3014], ["H", "2i", 0.3586, 0.4663, 0.0868], ["H", "2i", 0.4316, 0.968, 0.112], ["H", "2i", 0.5205, 0.1145, 0.3673], ["N", "2i", 0.0871, 0.7549, 0.7427], ["N", "2i", 0.1919, 0.8419, 0.9588], ["N", "2i", 0.4567, 0.9619, 0.8137], ["Cl", "2i", 0.0894, 0.2789, 0.8652], ["Cl", "2i", 0.3145, 0.4781, 0.3475]], "relaxed_in": "r²SCAN+rVV10", "starting_structure": "a measured one from the Crystallography Open Database"}, "ground_state": {"method": "r²SCAN+rVV10", "program": "dft", "energy_above_hull_meV_per_atom": 388, "magnetic_order": "none"}, "notes_on_the_results": {"notes": ["Every transition is moved up by 0.84 eV, which makes the least direct gap 4.30 eV, as in HSE06. The band gap in HSE06 is 4.04 eV, and without phonons nothing is absorbed between the two.", "The transition across r²SCAN+rVV10's least direct gap, at a point near k = (0.48, −0.25, 0.24), is weak: its Kane energy 2|p|²/m is 0.22 eV, as a mean over polarisations. The first transition at that point whose mean Kane energy is 1 eV or more lies 0.79 eV higher.", "Some polarisation reaches 1 per μm at 4.30 eV, and at 4.49 eV all of them do, a spread of 0.18 eV. The first polarisation lies at 13° from c and the last at 35° from a, 88° apart.", "Up to 11 eV, the mean ε₂, smoothed by 0.1 eV, has 5 peaks, of which the lowest in energy and the most prominent are 2.3 at 4.5 eV, 4.0 at 5.5 eV, 3.5 at 6.1 eV and 3.3 at 7.1 eV."]}, "run_times": {"this_property": ["HSE06 single point with band energies (34 atoms, 20 k-points, bands at 7 k-points): 16 s on 16 vCPUs (AMD EPYC).", "r²SCAN+rVV10 single point with independent-particle optics (34 atoms, 48 k-points, 152 bands, k·p interpolation between the k-points): 32 s on 16 vCPUs (AMD EPYC).", "r²SCAN+rVV10 single point with independent-particle optics (34 atoms, 48 k-points, 1 k-point for the optics, 50 empty bands): 18 s on 16 vCPUs (AMD EPYC).", "Together these used 18 vCPU-minutes."]}}